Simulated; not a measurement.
{"formula": "PbBi2Te4", "space_group": "R-3m", "property": "Seebeck coefficient against doping and temperature", "of": {"carriers": "holes"}, "method": {"name": "Boltzmann equation at a constant relaxation time, on HSE06's bands with spin–orbit coupling, as our own script fitted them to its levels and r²SCAN's", "program": "The DFT code and BoltzTraP2 26.3.1", "known_error": "In our tests on five undoped semimetals at 300 K, it had the wrong sign in two, and missed the measured coefficients by 8 to 79 μV/K, while it gave another, Fe₂VAl, a false gap of about 1 eV. In later tests with the DFT code on ScAs and WSi₂, whose bands overlap by over 1 eV, it had the right signs, and missed their small coefficients by up to 7 μV/K. In our tests on 16 doped crystals with gaps under 1 eV in r²SCAN, it missed 66 measured coefficients by 20 μV/K in the median, and nine in ten by under 70. Our checks add no k-points between the lines that a note describes, so a value can occasionally be off by several times what they show, above all where many bands cross near an edge, as in a supercell."}, "notes": ["Each mass is that of one parabolic band with as many holes and the same conductivity or Seebeck coefficient. Those are of the holes alone, and count the undoped crystal's own among them.", "The values without an axis are for grains of all orientations side by side.", "While one sign of carrier conducts, the coefficient depends on how the relaxation time changes with energy, and not on its length. The second set of values has scattering in proportion to the density of states, which in doped crystals missed measurements by more, nearly always falling short, and sometimes had the wrong sign.", "Doping only moves the Fermi level in the static crystal's bands, which is crude at 10²¹ per cm³. Phonon drag and polarons are left out, and whether the crystal can be so doped or so heated isn't calculated.", "The remaining notes are on the crystal's structure and ground state.", "The ground state's two gaps alone don't show whether spin–orbit coupling has inverted the bands.", "Without spin–orbit coupling, the gap in r²SCAN+rVV10 of a compound of Pb, Bi or Po can be far wider than the real one, as it is in PbTe and Bi₂Te₃.", "With spin–orbit coupling a gap in r²SCAN+rVV10 is usually too narrow, unless the bands are inverted, so it needn't be nearer the real one than the gap without."], "caution": "Some of these results are doubtful; see the notes after them.", "structure": {"cell": {"a": 4.445, "c": 42.489}, "sites": [["Pb", "3a", 0, 0, 0], ["Bi", "6c", 0, 0, 0.4267], ["Te", "6c", 0, 0, 0.1329], ["Te", "6c", 0, 0, 0.2876]], "relaxed_in": "r²SCAN+rVV10", "starting_structure": "a calculated one from the Materials Project"}, "values": {"net_doping_per_cm3": [1e+18, 1e+19, 1e+20, 1e+21], "seebeck_coefficient_microvolt_per_K": {"300 K": [143, 280, 121, 34], "600 K": [42, 162, 189, 73], "900 K": [44, 83, 211, 117]}, "seebeck_coefficient_with_scattering_by_density_of_states_microvolt_per_K": {"300 K": [-180, 149, 64, -15], "600 K": [-112, -98, 80, 0], "900 K": [-79, -80, -6, 19]}, "seebeck_coefficient_by_axis_microvolt_per_K": {"a": {"300 K": [120, 275, 119, 28], "600 K": [18, 139, 182, 65], "900 K": [19, 56, 196, 106]}, "c": {"300 K": [391, 315, 136, 52], "600 K": [319, 341, 221, 99], "900 K": [284, 304, 281, 148]}}, "conductivity_over_relaxation_time_1e18_per_ohm_m_s": {"300 K": [0.27, 1.2, 12, 60], "600 K": [1.9, 2.1, 10, 58], "900 K": [4.4, 4.4, 9.0, 55]}, "conductivity_over_relaxation_time_by_axis_1e18_per_ohm_m_s": {"a": {"300 K": [0.37, 1.6, 15, 69], "600 K": [2.6, 2.8, 13, 66], "900 K": [5.9, 5.9, 11, 62]}, "c": {"300 K": [0.069, 0.47, 5.5, 43], "600 K": [0.45, 0.73, 5.0, 42], "900 K": [1.3, 1.5, 4.9, 40]}}, "undoped_seebeck_coefficient_microvolt_per_K": {"300 K": -47, "600 K": 27, "900 K": 40}, "undoped_seebeck_coefficient_with_scattering_by_density_of_states_microvolt_per_K": {"300 K": -212, "600 K": -111, "900 K": -79}, "undoped_seebeck_coefficient_by_axis_microvolt_per_K": {"a": {"300 K": -66, "600 K": 4, "900 K": 15}, "c": {"300 K": 279, "600 K": 311, "900 K": 281}}, "undoped_conductivity_over_relaxation_time_1e18_per_ohm_m_s": {"300 K": 0.28, "600 K": 1.9, "900 K": 4.4}, "undoped_conductivity_over_relaxation_time_by_axis_1e18_per_ohm_m_s": {"a": {"300 K": 0.39, "600 K": 2.6, "900 K": 5.9}, "c": {"300 K": 0.046, "600 K": 0.43, "900 K": 1.2}}, "undoped_carriers_of_each_sign_per_cm3": {"300 K": 7.4e+17, "600 K": 6.9e+18, "900 K": 2.2e+19}, "fermi_level_below_the_valence_band_top_eV": {"300 K": [-0.06, 0.0, 0.09, 0.29], "600 K": [-0.1, -0.07, 0.05, 0.27], "900 K": [-0.14, -0.12, -0.01, 0.24]}, "conductivity_mass_in_electron_masses": {"300 K": [0.24, 0.23, 0.23, 0.47], "600 K": [0.27, 0.27, 0.28, 0.49], "900 K": [0.34, 0.34, 0.35, 0.52]}, "seebeck_mass_in_electron_masses": {"300 K": [0.91, 0.93, 0.98, 1.1], "600 K": [0.97, 0.97, 0.98, 1.3], "900 K": [1.1, 1.1, 1.1, 1.5]}, "highest_power_factor_over_relaxation_time_1e10_W_per_m_K2_s": {"300 K": 18, "600 K": 38, "900 K": 74}, "doping_at_that_power_factor_per_cm3": {"300 K": 8e+19, "600 K": 2e+20, "900 K": 1e+21}, "seebeck_coefficient_at_that_power_factor_microvolt_per_K": {"300 K": 139, "600 K": 153, "900 K": 117}, "gap_of_these_bands_eV": 0.11}, "ground_state": {"method": "r²SCAN+rVV10", "program": "dft", "energy_above_hull_meV_per_atom": 0, "magnetic_order": "none"}, "notes_on_the_results": {"notes": ["The bands are r²SCAN's, corrected by a fit to HSE06's own levels at 36 k-points. Near the edges the fit misses a point that is left out of it by about 4 meV, on average.", "The bands have a gap of 0.11 eV, against a gap of 0.09 eV in r²SCAN with spin–orbit coupling. A narrow gap or an overlap can change much with the method, and these results with it. HSE06 was made self-consistent on a thin k-mesh, which can widen a narrow gap by about 0.05 eV.", "The sums count the calculated bands' states within 1.2 eV of the band edges, with BoltzTraP2's limit on the Fermi function's argument (fd._FD_XMAX) set to 60. For the second set, our script finds the mean squared velocity at each energy in bins of 0.005 meV, on up to eight randomly shifted k-meshes.", "BoltzTraP2 interpolated the bands from 2,485 k-points that symmetry leaves distinct, and misses further points near the edges by about 1 meV. The crystal's lattice planes lie up to 14.2 Å apart, so each k-point near a band edge was put on a line of 16 across the zone, at right angles to those planes. As a check, the sums were repeated with lines of half as many, and with a Fourier series that is smoother from one line to the next, and on a coarser mesh of the interpolated bands, each time with other random shifts. That changes the given tables of Seebeck coefficients and conductivities by 3% or less, with a coefficient's size taken as at least 86 μV/K and at most 500.", "The undoped crystal's own electrons and holes change the coefficient by 10 μV/K or more up to 10¹⁸ per cm³ at 300 K, up to 10¹⁹ at 600 K and up to 10²⁰ at 900 K, and the second set's often at heavier doping and lower temperature too. Those values hang on the gap, and on giving electrons and holes the same relaxation time.", "The undoped values hang on the gap, and the coefficient above all on the assumption that electrons and holes have the same relaxation time. At 600 and 900 K the two sets disagree even in its sign, so the bands alone don't settle it.", "The highest power factor is sought among the dopings of 10¹⁷ to 10²¹ per cm³ that give the coefficient the carriers' own sign, and leave the Fermi level within 0.5 eV of the gap. At 900 K it is still rising at one of those limits.", "The remaining notes are on the crystal's structure and ground state.", "Learned potentials relaxed some other structures of this formula and put them higher, and DFT didn't calculate them, so one may still be lower."]}, "run_times": {"this_property": ["r²SCAN single point, 2 runs (7 atoms): 3 s (49 k-points) and 7 s (169 k-points) on 4 vCPUs.", "r²SCAN single point with band energies, 4 runs (7 atoms, 49 k-points): from 5 s to 10 s (both of those: bands at 12 k-points) on 4 vCPUs, summing to 29 s.", "r²SCAN+SOC single point with band energies, 22 runs (7 atoms, 49 k-points): from 7 s (bands at 21 k-points) to 70 s (bands at 125 k-points) on 16 vCPUs, summing to 19 min.", "r²SCAN+SOC single point with band energies (7 atoms, 49 k-points, bands at 4 k-points): 10 s on 4 vCPUs (Intel Xeon 6975P-C).", "Gaussian-process model of a hybrid's correction to the bands, 3 runs: 1 s each on 4 vCPUs (AMD EPYC), summing to 3 s.", "HSE06+SOC single point with band energies, 2 runs (7 atoms, 16 k-points, light settings): 93 s (bands at 18 k-points) and 1.9 min (bands at 14 k-points) on 16 vCPUs (AMD EPYC).", "BoltzTraP2, band interpolation and Boltzmann transport, 4 runs (7 atoms, 7 bands): from 36 s (1,249 irreducible k-points) to 88 s (2,485 irreducible k-points) on 4 vCPUs (AMD EPYC), summing to 4.2 min.", "Together these used 6.3 vCPU-hours."]}}